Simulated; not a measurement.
{"material": "amorphous As₂₅Se₇₀S₅", "family": "selector and phase-change alloys", "design": {"base": "Se", "second": "As", "second_percent": 25, "third": "S", "third_percent": 5, "fourth": null, "fourth_percent": 0}, "nominal_atomic_percent": {"As": 25.0, "S": 5.0, "Se": 70.0}, "method": "One cell of this glass, which learned potentials quenched from the melt and DFT then relaxed. One cell's values scatter about the glass's. The melts were cooled under a load, which was chosen to bring six trial glasses near their measured densities. So fast a quench leaves more disorder than a real glass has, and the composition may really crystallise or unmix. VASP then calculated the cells in r²SCAN+rVV10 at one k-point, without spin. A cell counts as relaxed if no force is over 0.15 eV/Å. A learned potential proposes how the ions follow a strain or a field, and directions in which it slides are pinned. That can leave one cell's modulus a fifth too high. The moduli are Voigt's averages, an upper bound. Neighbours are counted within 0.4 Å of the sum of their covalent radii but not across four-membered rings, and their means are over the atoms. The mean bond length averages each kind of bond's median. The formation energy is from the elements' crystals and molecules, whose runs had their own cutoff and k-meshes, with no correction. The electrons' responses are plain r²SCAN's. The spectrum is of independent electrons on a finer mesh, with the empty bands raised by HSE06's shift. Tauc's line is fitted where α is 100,000 to 400,000 per cm. The index is at 1550 nm, from that spectrum alone. The index leaves out the defects' absorption, below the Tauc gap or under 0.25 eV in r²SCAN. A nearly gapless cell's index can be a fifth from the others'.", "check_against_measurements": {"summary": "Against measurements on chalcogenide films and glasses, this method's mean error, and its root-mean-square error in a change, were: density 3% low and 4% (32 cases, and 1 with no value); Young's modulus 14% low and 20% (32 cases); index 7% high and 11% (18 cases); dielectric constant κ 4% high and 24% (8 cases, and 2 with no value); Tauc gap 22% low and 29% (27 cases). Over amorphous materials of all sorts, they were 1% high and 2% for 50 bond lengths, and 1% high and 13% for 53 coordination numbers. Between like materials the Tauc gap did no better than predicting no change. There were too few cases to judge dielectric constant κ. No formation energy or thermal conductivity was compared.", "properties": {"density": {"bar": "met", "least_change_taken_as_resolved": "10%"}, "Young's modulus": {"bar": "missed, with an error in a change of 20%, against a bar of 13% and 44% for predicting no change", "least_change_taken_as_resolved": "22%"}, "refractive index": {"bar": "missed, with an error in a change of 11%, against a bar of 3.5% and 22% for predicting no change", "least_change_taken_as_resolved": "13%"}, "mean bond length": {"bar": "missed, with an error in a change of 2.7% among films, against a bar of 2% and 22% for predicting no change", "least_change_taken_as_resolved": "4%"}, "mean coordination number": {"bar": "missed, with an error in a change of 13% (15% among films), against a bar of 10% and 69% for predicting no change", "least_change_taken_as_resolved": "17%"}}, "failed": {"Tauc gap, between like materials": "an error in a change of 29%, against a bar of 9% and 24% for predicting no change"}}, "atoms_in_the_cell": {"As": 24, "S": 5, "Se": 68}, "density_g_per_cm3": 4.233, "youngs_modulus_gpa": 12.265, "mean_coordination": 2.289, "mean_bond_length_angstrom": 2.389, "formation_energy_ev_per_atom": 0.019, "refractive_index": 2.776, "tauc_gap_ev": 1.532, "bulk_modulus_gpa": 11.397, "shear_modulus_gpa": 4.644, "hse06_gap_between_levels_at_gamma_ev": 0.356, "failures": ["It gave no response to a field. Its gap in r²SCAN is under 0.25 eV, which is too narrow for a finite field."], "structure_from_the_learned_potential": {"cubic_cell_side_angstrom": 14.168, "positions_angstrom": {"As": [[1.507, 11.686, 9.319], [8.823, 8.357, 8.193], [4.864, 6.694, 9.893], [1.398, 7.03, 9.276], [12.953, 3.677, 8.633], [3.315, 3.953, 12.155], [8.738, 13.796, 7.929], [3.601, 14.061, 13.227], [9.249, 4.581, 7.663], [13.097, 5.777, 11.383], [13.612, 12.568, 11.842], [1.617, 13.044, 5.803], [7.761, 4.106, 10.871], [6.668, 2.323, 6.661], [2.159, 11.625, 0.619], [6.441, 4.138, 1.718], [4.187, 1.014, 4.542], [2.051, 8.384, 2.137], [12.035, 0.575, 0.145], [1.438, 6.0, 4.379], [7.287, 0.373, 4.244], [13.511, 13.635, 3.288], [9.449, 2.077, 2.062], [3.178, 2.573, 1.722]], "S": [[9.386, 1.13, 4.151], [9.438, 5.222, 9.833], [3.124, 11.862, 12.74], [13.12, 1.936, 5.921], [11.986, 1.932, 2.737]], "Se": [[9.731, 0.146, 0.661], [7.78, 5.405, 12.851], [3.952, 12.923, 5.488], [0.02, 7.365, 2.937], [12.909, 5.425, 13.688], [12.391, 10.448, 4.262], [5.238, 0.261, 11.508], [4.111, 10.988, 2.056], [11.773, 0.576, 7.008], [9.608, 10.566, 13.206], [1.655, 1.073, 12.334], [9.869, 6.729, 6.744], [7.615, 12.857, 6.026], [13.987, 5.829, 6.197], [12.696, 3.989, 2.57], [4.262, 3.116, 10.046], [6.334, 8.003, 1.053], [7.358, 12.68, 2.649], [4.852, 7.329, 4.616], [3.565, 4.949, 8.783], [3.243, 6.421, 1.48], [9.693, 9.688, 2.109], [8.711, 8.42, 12.506], [7.42, 9.32, 2.637], [0.898, 1.802, 0.255], [6.982, 1.801, 1.547], [10.081, 11.136, 9.865], [2.647, 7.88, 5.338], [11.515, 13.632, 12.15], [0.961, 7.033, 11.621], [4.864, 2.762, 13.49], [0.963, 11.895, 3.77], [11.279, 1.928, 8.936], [1.992, 1.728, 3.893], [4.48, 6.125, 12.19], [1.826, 4.419, 0.911], [11.36, 5.247, 4.046], [4.776, 12.881, 9.791], [11.779, 9.77, 13.492], [1.255, 9.457, 0.096], [7.299, 1.361, 8.771], [10.489, 10.064, 7.82], [10.22, 5.356, 13.517], [12.815, 10.26, 11.464], [6.699, 9.145, 11.709], [13.047, 12.733, 1.118], [13.66, 8.46, 8.752], [13.662, 8.165, 6.418], [7.66, 4.891, 3.729], [8.86, 2.242, 11.991], [6.813, 4.569, 7.465], [5.281, 13.049, 1.647], [10.499, 9.116, 4.306], [7.988, 12.152, 9.517], [6.011, 7.378, 6.604], [7.204, 9.437, 6.756], [9.491, 6.096, 2.9], [3.306, 8.496, 9.404], [4.647, 3.905, 3.27], [11.542, 12.662, 4.461], [0.464, 2.392, 7.472], [1.389, 10.983, 7.027], [14.103, 3.632, 10.703], [4.275, 2.27, 6.629], [13.615, 12.918, 9.463], [5.449, 9.624, 13.782], [2.688, 13.764, 9.151], [10.872, 3.261, 12.531]]}}, "structure_relaxed_by_dft": {"cubic_cell_side_angstrom": 14.219, "positions_angstrom": {"As": [[1.45, 11.904, 9.337], [9.181, 8.348, 8.472], [5.038, 6.596, 9.553], [1.513, 7.111, 9.331], [13.027, 3.732, 8.758], [3.367, 3.898, 12.216], [8.815, 13.738, 7.821], [3.693, 13.973, 13.177], [9.256, 4.59, 7.646], [13.255, 5.995, 11.444], [13.534, 12.467, 11.925], [1.48, 13.134, 5.746], [7.644, 3.923, 10.621], [6.772, 2.254, 6.712], [2.135, 11.741, 0.564], [6.545, 4.136, 1.893], [4.196, 0.943, 4.633], [2.306, 8.38, 2.117], [12.04, 0.383, 0.111], [1.79, 6.234, 4.693], [7.241, 0.59, 4.116], [13.384, 13.497, 3.28], [9.717, 2.159, 2.223], [3.144, 2.744, 1.744]], "S": [[9.435, 1.05, 4.202], [9.352, 5.181, 9.852], [3.111, 11.844, 12.681], [13.301, 2.163, 5.978], [12.003, 1.982, 2.875]], "Se": [[9.719, 0.301, 0.674], [7.024, 5.371, 12.509], [3.842, 12.94, 5.546], [0.372, 7.345, 3.035], [12.909, 5.539, 13.783], [12.403, 10.291, 4.233], [5.324, 0.188, 11.443], [4.048, 11.208, 2.02], [12.041, 0.661, 6.966], [9.5, 10.537, 13.103], [1.693, 1.125, 12.567], [9.776, 6.775, 6.742], [7.353, 13.118, 6.059], [14.208, 5.884, 6.27], [12.778, 4.016, 2.578], [4.292, 2.993, 10.143], [6.317, 8.038, 0.918], [7.109, 12.732, 2.855], [4.812, 8.281, 4.881], [3.488, 4.816, 8.877], [3.347, 6.448, 0.999], [9.728, 9.641, 2.022], [8.556, 8.458, 12.337], [7.422, 9.555, 2.371], [1.18, 1.349, 0.591], [6.969, 1.785, 1.635], [10.162, 11.176, 9.811], [2.599, 8.303, 5.679], [11.408, 13.488, 12.256], [1.15, 7.117, 11.712], [4.779, 2.785, 13.768], [0.914, 11.914, 3.73], [11.397, 1.93, 8.926], [2.061, 1.725, 3.949], [4.823, 6.074, 12.038], [1.833, 4.641, 0.939], [11.465, 5.367, 3.976], [4.73, 13.104, 9.58], [11.634, 9.655, 13.437], [1.17, 9.521, 0.318], [7.597, 1.394, 8.811], [10.671, 10.115, 7.773], [10.723, 4.809, 13.427], [12.778, 10.159, 11.469], [6.557, 9.219, 11.549], [12.805, 12.522, 1.154], [13.882, 8.588, 8.871], [13.559, 8.14, 6.54], [7.799, 4.901, 3.83], [8.737, 2.417, 12.3], [6.835, 4.559, 7.347], [5.183, 13.3, 1.616], [10.539, 8.946, 4.19], [8.012, 12.076, 9.38], [6.14, 7.444, 6.62], [7.021, 9.373, 7.766], [9.557, 6.066, 2.777], [3.526, 8.465, 9.517], [4.691, 3.934, 3.377], [11.622, 12.509, 4.663], [0.571, 2.577, 7.561], [1.175, 11.149, 7.067], [14.076, 3.747, 10.915], [4.377, 2.188, 6.716], [13.565, 13.043, 9.602], [5.349, 9.573, 13.698], [2.605, 13.994, 9.092], [10.991, 2.829, 12.049]]}}, "run_times": ["melt and quench on a learned NEP in LAMMPS, and an anneal on PET-MAD-S 1.6, 6 runs (97 to 103 atoms): 1,001 to 1,097 s each on 4 vCPUs (AMD EPYC).", "r²SCAN+rVV10 relaxation in VASP, 6 runs (97 to 103 atoms): 524 to 3,415 s each on 16 vCPUs (AMD EPYC, Intel Xeon).", "r²SCAN response to a field in VASP, 3 runs (97 to 103 atoms): 1,713 to 5,570 s each on 16 vCPUs (AMD EPYC, Intel Xeon).", "r²SCAN+rVV10 force constants in VASP, 3 runs (97 to 103 atoms): 441 to 1,186 s each on 16 vCPUs (AMD EPYC).", "r²SCAN+rVV10 elastic constants in VASP, 6 runs (97 to 103 atoms): 703 to 2,209 s each on 16 vCPUs (AMD EPYC, Intel Xeon).", "HSE06 levels in VASP, 4 runs (97 to 103 atoms): 196 to 331 s each on 16 vCPUs (AMD EPYC, Intel Xeon).", "r²SCAN optical spectrum in VASP, 4 runs (97 to 103 atoms): 362 to 1,007 s each on 16 vCPUs (AMD EPYC, Intel Xeon).", "r²SCAN response to a field in VASP, with no result: 171 s on 16 vCPUs (AMD EPYC)."]}